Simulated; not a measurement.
{"formula": "Ba3Ga2Ge4O14", "space_group": "P321", "property": "Seebeck coefficient against doping and temperature", "of": {"carriers": "holes"}, "method": {"name": "Boltzmann equation at a constant relaxation time, on HSE06's bands with spin–orbit coupling, as our own script fitted them to its levels and r²SCAN's", "program": "The DFT code and BoltzTraP2 26.3.1", "known_error": "In our only tests with gaps over 1 eV in r²SCAN, on three oxides and TiCoSb, whose gaps reach 2.2 eV, it fell short of all 14 measured coefficients, typically by a third."}, "notes": ["BoltzTraP2 interpolated the bands from 51 k-points that symmetry leaves distinct, and misses further points near the edges by about 2 meV.", "Each mass is that of one parabolic band with as many holes and the same conductivity or Seebeck coefficient.", "The values without an axis are for grains of all orientations side by side.", "While one sign of carrier conducts, the coefficient depends on how the relaxation time changes with energy, and not on its length. The second set of values has scattering in proportion to the density of states, which in doped crystals missed measurements by more, nearly always falling short, and sometimes had the wrong sign.", "Doping only moves the Fermi level in the static crystal's bands, which is crude at 10²¹ per cm³. Phonon drag and polarons are left out, and whether the crystal can be so doped or so heated isn't calculated.", "The remaining notes are on the crystal's structure and ground state.", "The gap in r²SCAN is typically 20 to 30% too narrow, by our tests."], "caution": "Some of these results are doubtful; see the notes after them.", "values": {"net_doping_per_cm3": [1e+18, 1e+19, 1e+20, 1e+21], "seebeck_coefficient_microvolt_per_K": {"300 K": [738, 540, 344, 159], "600 K": [807, 608, 410, 214], "900 K": [831, 632, 434, 234]}, "seebeck_coefficient_with_scattering_by_density_of_states_microvolt_per_K": {"300 K": [668, 470, 278, 130], "600 K": [804, 606, 410, 228], "900 K": [850, 652, 454, 259]}, "seebeck_coefficient_by_axis_microvolt_per_K": {"a": {"300 K": [730, 532, 336, 157], "600 K": [814, 615, 417, 223], "900 K": [840, 641, 443, 243]}, "c": {"300 K": [764, 566, 367, 164], "600 K": [786, 588, 388, 183], "900 K": [799, 600, 401, 197]}}, "conductivity_over_relaxation_time_1e18_per_ohm_m_s": {"300 K": [0.0041, 0.041, 0.4, 3.5], "600 K": [0.0032, 0.032, 0.32, 3.0], "900 K": [0.0028, 0.028, 0.28, 2.7]}, "conductivity_over_relaxation_time_by_axis_1e18_per_ohm_m_s": {"a": {"300 K": [0.0047, 0.047, 0.46, 3.8], "600 K": [0.0036, 0.036, 0.36, 3.4], "900 K": [0.0033, 0.033, 0.33, 3.2]}, "c": {"300 K": [0.003, 0.03, 0.3, 3.0], "600 K": [0.0023, 0.023, 0.23, 2.2], "900 K": [0.0018, 0.018, 0.18, 1.6]}}, "fermi_level_below_the_valence_band_top_eV": {"300 K": [-0.16, -0.1, -0.04, 0.03], "600 K": [-0.38, -0.26, -0.14, -0.01], "900 K": [-0.6, -0.43, -0.25, -0.06]}, "conductivity_mass_in_electron_masses": {"300 K": [6.9, 6.9, 7.0, 8.0], "600 K": [8.8, 8.8, 8.9, 9.4], "900 K": [10, 10, 10, 10]}, "seebeck_mass_in_electron_masses": {"300 K": [6.7, 6.7, 6.7, 6.6], "600 K": [5.7, 5.7, 5.6, 5.4], "900 K": [4.5, 4.5, 4.5, 4.3]}, "highest_power_factor_over_relaxation_time_1e10_W_per_m_K2_s": {"300 K": 9.0, "600 K": 14, "900 K": 15}, "doping_at_that_power_factor_per_cm3": {"300 K": 9e+20, "600 K": 1e+21, "900 K": 1e+21}, "seebeck_coefficient_at_that_power_factor_microvolt_per_K": {"300 K": 170, "600 K": 214, "900 K": 234}, "gap_of_these_bands_eV": 4.27}, "structure": {"cell": {"a": 8.617, "c": 5.009}, "sites": [["Ba", "3e", 0.4278, 0, 0], ["Ga", "2d", "1/3", "2/3", 0.5015], ["Ge", "1a", 0, 0, 0], ["Ge", "3f", 0.7559, 0, 0.5], ["O", "2d", "1/3", "2/3", 0.8537], ["O", "6g", 0.0975, 0.2042, 0.7706], ["O", "6g", 0.1649, 0.7177, 0.3532]], "relaxed_in": "r²SCAN", "starting_structure": "a calculated one from the Open Quantum Materials Database"}, "ground_state": {"method": "r²SCAN", "program": "dft", "energy_above_hull_meV_per_atom": 14, "magnetic_order": "none"}, "notes_on_the_results": {"notes": ["The holes are so heavy that they may hop rather than move in bands, which the calculation assumes.", "The bands are r²SCAN's, corrected by a fit to HSE06's own levels at 36 k-points. Near the edges the fit misses a point that is left out of it by about 1 meV, on average.", "The bands have a gap of 4.27 eV, against a gap of 3.17 eV in r²SCAN with spin–orbit coupling.", "Within 0.3 eV of their top, the valence bands have maxima at A (one valley), at A (one valley, 0.03 eV lower) and at a point near k = (0, 0, 0.07) (2 valleys, in one spin–orbit branch, 0.10 eV lower). Here k is in the reciprocal axes of the conventional cell. Valleys with a barrier of under 15 meV between them count as one. Where the coupling parts the spins, a valley that is named for a point may lie beside it.", "The highest power factor is sought among the dopings of 10¹⁷ to 10²¹ per cm³ that give the coefficient the carriers' own sign, and leave the Fermi level within 0.5 eV of the gap. At 600 and 900 K it is still rising at one of those limits."]}, "run_times": {"this_property": ["r²SCAN+SOC single point with band energies, 4 runs (23 atoms, 36 k-points): from 21 s (bands at 6 k-points) to 50 s (bands at 27 k-points) on 16 vCPUs, summing to 2.1 min.", "Gaussian-process model of a hybrid's correction to the bands, 3 runs: 1 s each on 4 vCPUs (Intel Xeon), summing to 3 s.", "HSE06+SOC single point with band energies, 4 runs (23 atoms, 16 k-points, light settings): from 3.0 min (bands at 6 k-points) to 6.6 min (bands at 9 k-points) on 32 vCPUs, summing to 19 min.", "BoltzTraP2, band interpolation and Boltzmann transport (23 atoms, 18 bands, 51 irreducible k-points): 4 s on 4 vCPUs (Intel Xeon).", "BoltzTraP2, band interpolation and search for valleys (23 atoms, 18 bands, 51 irreducible k-points): 2 s on 4 vCPUs (Intel Xeon).", "Together these used 11 vCPU-hours."]}}